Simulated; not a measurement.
{"formula": "Cu3PTe4", "space_group": "Pmn2_1", "property": "electric field gradients and quadrupole couplings", "method": {"name": "r²SCAN+rVV10", "program": "dft", "known_error": "In our tests on 74 crystals, 83 quadrupole couplings of various elements lay typically 10% from the measured ones, and within 25% four times in five, though small ones can be far off."}, "notes": ["The gradients are for atoms at rest. Vzz is the tensor's principal value of largest size. A coupling is the size of eQVzz/h, for the isotope's tabulated quadrupole moment Q (Stone, IAEA, INDC(NDS)-0833, 2021). A site's number counts its element's sites in the structure's order.", "Spin–orbit coupling is left out, which can move the gradients at and beside Te. In our tests it moved some heavy elements' by next to nothing, and Bi's in Bi₂Se₃ by over half.", "The remaining notes are on the crystal's structure and ground state.", "r²SCAN+rVV10 puts Cu's and Ag's filled d levels too high, so such a compound's gap is typically 0.6 to 1.1 eV too narrow, and can close."], "caution": "Some of these results are doubtful; see the notes after them.", "structure": {"cell": {"a": 8.271, "b": 7.125, "c": 6.821}, "sites": [["Cu", "2a", 0, 0.1589, 0], ["Cu", "4b", 0.2472, 0.3254, 0.4923], ["P", "2a", 0, 0.8303, 0.4975], ["Te", "2a", 0, 0.1612, 0.6259], ["Te", "2a", 0, 0.8237, 0.1251], ["Te", "4b", 0.2506, 0.6602, 0.6215]], "relaxed_in": "r²SCAN+rVV10", "starting_structure": "a guess, made by putting other elements into another crystal's structure, and relaxing or resizing it with learned potentials"}, "values": {"sites": {"Cu1": {"Vzz_1e21_V_per_m2": 0.71, "asymmetry": 0.84, "Vzz_axis": "at 41° to its shortest bond (to Te)", "isotope": "63Cu", "quadrupole_coupling_size_MHz": 3.76, "highest_NQR_line_MHz": 2.09}, "Cu2": {"Vzz_1e21_V_per_m2": -2.33, "asymmetry": 0.5, "Vzz_axis": "at 83° to its shortest bond (to Te)", "isotope": "63Cu", "quadrupole_coupling_size_MHz": 12.4, "highest_NQR_line_MHz": 6.44}, "P": {"Vzz_1e21_V_per_m2": 0.26, "asymmetry": 0.93}, "Te1": {"Vzz_1e21_V_per_m2": 68.4, "asymmetry": 0.11}, "Te2": {"Vzz_1e21_V_per_m2": 67.6, "asymmetry": 0.06}, "Te3": {"Vzz_1e21_V_per_m2": 65.1, "asymmetry": 0.04}}}, "ground_state": {"method": "r²SCAN+rVV10", "program": "dft", "energy_above_hull_meV_per_atom": 61, "magnetic_order": "none"}, "notes_on_the_results": {"notes": ["By Löwdin's projections, Cu1's d orbitals hold 9.80 electrons, and dxy + dx²−y² − (dxz + dyz)/2 − dz² is +0.01, with z along the axis of Vzz; Cu2's d orbitals hold 9.80 electrons, and dxy + dx²−y² − (dxz + dyz)/2 − dz² is −0.03, with z along the axis of Vzz. These counts move charge from anions to cations, so they compare only between sites with like neighbours, and to about 0.03 electron. A positive imbalance makes Vzz more positive, but uneven p orbitals, which aren't counted, often outweigh it.", "At P, Te1, Te2 and Te3, a coarser mesh of k-points may change the gradient by up to a quarter, or by 0.04 × 10²¹ V/m² where it is small.", "Where the asymmetry is near 1, Vzz's sign and axis say little."]}, "run_times": {"this_property": ["r²SCAN+rVV10 single point with electric field gradients, 2 runs (16 atoms): 37 s (240 k-points) and 73 s (490 k-points) on 16 vCPUs (AMD EPYC).", "r²SCAN+rVV10 single point (16 atoms, 240 k-points): 58 s on 16 vCPUs (AMD EPYC).", "Together these used 45 vCPU-minutes."]}}